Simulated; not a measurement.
{"formula": "LaSi2", "space_group": "I4_1/amd", "property": "relaxed structure and ground state", "method": {"name": "rev-vdW-DF2", "program": "VASP 6.6.1", "in_general": "The crystal is relaxed with density functional theory in VASP, a plane-wave PAW code, using rev-vdW-DF2, a nonlocal van der Waals functional, with spin. DFT starts from a learned potential's guess (PET-MAD or PET-OMat) where that lies near the starting structure, and from the starting structure too where the guess goes far. A few collinear magnetic orders are tried wherever a moment survives, and the relaxation keeps the starting symmetry unless such an order lowers it. All this is at 0 K, for perfectly ordered crystals, without zero-point energy, spin–orbit coupling or a Hubbard U. VASP gives the energies, forces and stresses, and our own optimiser moves the atoms and the cell, with the stress corrected for the finite cutoff."}, "values": {"volume_Å3_per_atom": 21.55, "density_g_per_cm3": 5.01, "formation_energy_eV_per_atom": -0.675, "band_gap_eV": 0.0, "magnetic_order": "none"}, "structure": {"origin_choice": 2, "cell": {"a": 4.319, "c": 13.862}, "sites": [["La", "4a", 0, 0.75, 0.125], ["Si", "8e", 0, 0.25, 0.2901]], "relaxed_in": "rev-vdW-DF2", "starting_structure": "a calculated one from the Materials Project", "before_relaxation": {"space_group": "I4_1/amd", "origin_choice": 2, "cell": {"a": 4.388, "c": 13.61}, "sites": [["La", "4a", 0, 0.75, 0.125], ["Si", "8e", 0, 0.25, 0.2892]]}}, "notes_on_the_results": {"notes": ["Relaxed LaSi₂: space group I4_1/amd, 6 atoms in the primitive cell, 21.55 Å³ per atom, 5.01 g/cm³", "Neighbours: La has 12 Si (4 at 3.15 and 8 at 3.27 Å). Si has 3 Si (1 at 2.35 and 2 at 2.43 Å) and 6 La (2 at 3.15 and 4 at 3.27 Å).", "Formation energy: −0.675 eV per atom, from double hcp La (space group P6_3/mmc) and Si (space group Fd-3m).", "Magnetism: no moments. No lower state came from starting with parallel spins.", "Band gap (rev-vdW-DF2): none, so it is a metal. The density of states at the Fermi level, averaged over about 0.1 eV, is 0.54 per eV per atom."]}, "run_times": {"this_calculation": ["VASP, rev-vdW-DF2 single point, 4 runs (6 atoms): from 20 s (243 k-points, light settings) to 48 s (243 k-points, spin-polarised, light settings) on 16 vCPUs, summing to 2.1 min.", "The learned potential PET-OMat, finite-difference Hessian to precondition DFT's relaxation, 2 runs (6 atoms): 7 to 9 s each on 4 vCPUs (AMD EPYC).", "VASP, rev-vdW-DF2 relaxation, 2 runs (6 atoms, 3 steps): 70 s (147 k-points) and 95 s (400 k-points) on 16 vCPUs (AMD EPYC).", "VASP, rev-vdW-DF2 single point with band energies (6 atoms, 400 k-points, bands at 87 k-points): 74 s on 16 vCPUs (AMD EPYC).", "Together these used 99 vCPU-minutes."]}}